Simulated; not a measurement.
{"material": "amorphous SiO₂/largely crystalline HfO₂ with an oxide layer of 75% Ba and 25% Sc", "family": "dipole layers between amorphous silica and largely crystalline hafnia", "design": {"dopant": "Ba", "codopant": "Sc", "share": 25}, "added_cations_1e14_per_cm2": {"Ba": 5.44, "Sc": 1.81}, "method": "Learned potentials made this structure. NEP89 quenched the two films, and PET-MAD relaxed them, and then, with every mass set to 25 u, melted the middle of the stack at 5000 K, held it at 3200 K for 4.5 ps, cooled it to 1400 K in 9 ps and then to 100 K, and relaxed it. r²SCAN at 500 eV (PAW, Γ point, dipole correction) then relaxed it for up to 12 steps, towards 0.12 eV/Å. Atoms tagged 0 stayed where the potentials put them, and those tagged 2 moved as one body. The undoped stacks' and crystalline oxides' values were calculated beforehand in the DFT code, with the same PAW files. A threshold shift is the vacuum step of a blank, which is the same stack with a layer of HfO₂, less this stack's.", "check_against_measurements": "This method missed its check: for six elements, differences between mean shifts were 0.32 V off, where 0.25 was allowed and predicting no change gives 0.44. That supports a large change's direction, and not its size. The other quantities are unchecked. No measured shift was compared for Ba. Measured with Sc alone, in other stacks: −0.05 V for a whole film of its oxide, with fixed charge taken out (Adachi et al., ECS Transactions 11(4), 157, 2007).", "limits": "There is no silicon channel, gate metal or fixed charge, and the layer was put at the interface by hand. The potentials have no explicit long-range electrostatics. PET-MAD's energies favour large dipoles more than r²SCAN's do, so it probably exaggerates differences between layers. The slab's free faces can set its gap. The melt's height is fixed by an assumed volume for each oxide, which the added thickness mostly repeats.", "note": "This is one small glass. Its step scatters from glass to glass by 0.6 to 1.2 V, depending on the layer, so only the mean of many is a prediction. A state's shares are as the DFT code divides it among the atoms, and another division would give other shares.", "zero_of_the_shifts": "The blank only adds HfO₂ to HfO₂, which should shift nothing, yet its vacuum step lies 0.26 ± 0.05 V from that of the stack with no layer, for an unknown cause. So the zero of these shifts is unsure by about that much, and those from the blank were mostly more negative than the measured ones.", "threshold_shift_of_all_cells_V": {"mean": -1.13, "standard_error": 0.088, "cells": 126, "mean_from_the_stack_with_no_layer": -0.873}, "r2SCAN": {"vacuum_step_hafnia_less_silica_eV": -0.545, "slab_gap_eV": 4.164, "highest_filled_state_shares": {"Si": 0.0, "O": 0.93, "Hf": 0.04, "Ba": 0.02, "Sc": 0.0}, "lowest_empty_state_shares": {"Si": 0.0, "O": 0.3, "Hf": 0.22, "Ba": 0.03, "Sc": 0.45}, "threshold_shift_V": -1.25, "largest_force_left_eV_per_angstrom": 0.073, "dopants": {"Ba": {"effective_coordination_number": 5.63, "oxygen_bond_angstrom": 2.71, "share_of_its_oxygens_on_Si": 0.63, "share_of_its_oxygens_on_Hf": 0.44}, "Sc": {"effective_coordination_number": 5.36, "oxygen_bond_angstrom": 2.144, "share_of_its_oxygens_on_Si": 0.11, "share_of_its_oxygens_on_Hf": 0.89}}, "Si_O_Si_bridges": 43, "oxygens_on_one_Si": 10, "O_O_bonds": 0}, "structure_from_the_learned_potentials": {"cell_angstrom": [10.5, 10.5, 29.0], "elements": "Si O O Si O O Si O O O O O O O O O O O Si Si O Si O O O O Si Si O O Si O O Si Si O Si O Si Si O O O O Si Si O O O O O O O Si Si O O O Si Si Si O O Si O O O Si O O O Si O O O O Hf O O O O Hf O O O O Hf O O O O O O Hf O Hf O O Hf O O O O Hf Hf Hf Hf Hf O Hf Hf Hf Hf O Hf Hf Hf O Hf O O O O Hf O Hf O O O O O O O O O O Hf O O Hf O Hf O O O Ba Ba O O O O Ba Sc O O Sc O Ba O Ba Ba", "tags": "00100110100011011001000010011011101100100111100001101101110010010111010111121121111211222212122221221222112121112122112211122111221212221122211211111111111111111", "positions_angstrom": [[9.808, 4.388, 5.897], [6.827, 3.411, 7.691], [0.374, 6.628, 12.476], [0.954, 9.727, 6.345], [6.502, 7.398, 5.349], [4.706, 6.55, 9.886], [2.96, 4.474, 9.048], [2.878, 5.903, 8.253], [8.265, 7.787, 9.67], [0.759, 0.532, 5.359], [5.803, 4.938, 5.901], [9.678, 7.114, 7.353], [4.249, 6.508, 12.532], [4.665, 10.054, 11.252], [9.866, 4.404, 7.512], [3.552, 8.63, 9.08], [10.398, 2.76, 12.235], [4.779, 7.23, 7.186], [6.358, 0.833, 6.333], [9.089, 9.098, 10.338], [8.28, 4.0, 5.503], [10.03, 7.358, 5.79], [0.396, 3.266, 5.405], [7.738, 0.859, 7.232], [6.209, 3.934, 10.372], [0.888, 8.255, 5.664], [6.811, 3.658, 6.095], [5.127, 0.394, 12.607], [2.17, 9.994, 11.166], [4.859, 0.7, 7.049], [10.482, 4.399, 9.012], [2.277, 7.07, 10.835], [2.626, 0.166, 15.943], [3.263, 0.778, 7.483], [5.791, 3.25, 8.904], [3.175, 4.646, 10.681], [3.914, 7.117, 8.529], [10.159, 9.804, 7.367], [6.454, 2.379, 10.974], [6.037, 6.415, 6.544], [4.265, 3.652, 8.51], [8.487, 4.567, 12.212], [5.98, 1.74, 9.528], [1.518, 3.744, 8.926], [3.632, 6.19, 11.124], [0.844, 1.93, 6.21], [7.196, 6.24, 7.703], [6.655, 10.052, 5.352], [10.175, 5.834, 5.223], [3.778, 2.611, 15.931], [0.148, 5.829, 9.788], [2.39, 1.992, 6.773], [0.04, 8.399, 10.497], [3.083, 1.41, 15.013], [7.415, 8.677, 5.746], [5.399, 1.939, 12.115], [9.496, 3.486, 9.882], [3.27, 0.719, 9.126], [9.21, 0.554, 7.879], [8.287, 7.394, 8.121], [9.1, 3.282, 11.484], [6.299, 2.237, 5.488], [8.869, 8.301, 5.102], [3.382, 9.887, 10.148], [10.222, 1.77, 7.409], [6.402, 10.175, 13.232], [7.947, 2.095, 11.423], [7.949, 9.572, 13.324], [7.6, 8.695, 7.388], [9.022, 10.478, 9.439], [2.43, 9.941, 7.013], [0.626, 6.917, 10.938], [8.067, 10.408, 18.23], [2.752, 7.888, 16.057], [4.297, 7.938, 18.34], [6.279, 8.955, 23.887], [7.887, 7.321, 15.958], [6.294, 10.487, 20.25], [2.78, 8.958, 23.889], [9.568, 2.499, 19.515], [9.705, 7.792, 19.925], [9.805, 4.016, 18.197], [4.32, 5.365, 17.766], [4.525, 6.552, 21.885], [8.075, 7.85, 18.003], [6.083, 8.505, 16.498], [4.524, 2.554, 23.461], [9.777, 6.516, 23.846], [1.027, 9.277, 22.076], [2.777, 3.703, 23.898], [6.406, 6.036, 15.785], [6.275, 1.262, 23.832], [1.992, 5.201, 15.975], [2.778, 10.392, 22.355], [1.019, 1.306, 21.876], [6.279, 10.393, 22.359], [4.523, 1.302, 21.875], [0.69, 5.554, 18.121], [9.778, 10.396, 22.362], [9.779, 8.96, 23.893], [9.806, 5.272, 20.269], [4.528, 9.275, 22.07], [8.028, 1.306, 21.88], [4.529, 7.808, 23.465], [0.953, 1.373, 19.63], [7.973, 1.244, 19.769], [1.025, 2.554, 23.466], [2.858, 3.853, 17.298], [6.272, 3.703, 23.888], [0.891, 6.582, 19.842], [9.792, 9.179, 18.46], [7.996, 6.5, 19.696], [8.03, 7.809, 23.466], [6.252, 5.272, 20.243], [6.275, 5.143, 22.365], [2.776, 5.144, 22.371], [4.642, 6.337, 19.661], [1.241, 2.906, 18.163], [1.028, 7.81, 23.471], [9.775, 1.264, 23.836], [3.802, 2.912, 18.833], [0.893, 0.071, 18.154], [4.62, 0.016, 18.159], [9.777, 5.146, 22.372], [8.03, 6.554, 21.884], [0.954, 6.923, 16.625], [9.858, 0.065, 20.222], [9.672, 6.308, 15.789], [8.028, 4.028, 22.079], [8.031, 9.277, 22.073], [2.76, 5.714, 20.216], [2.778, 6.515, 23.842], [6.473, 2.337, 19.181], [2.773, 1.261, 23.827], [1.026, 4.03, 22.084], [6.28, 6.513, 23.836], [6.208, 9.154, 18.41], [8.131, 5.148, 18.241], [4.523, 4.026, 22.073], [8.025, 2.557, 23.466], [9.775, 3.705, 23.898], [4.634, 1.371, 19.656], [2.741, 0.477, 20.174], [1.023, 6.557, 21.888], [1.819, 2.059, 14.26], [6.954, 6.472, 11.96], [10.494, 4.491, 14.159], [8.284, 9.215, 11.724], [10.217, 8.692, 16.555], [7.789, 8.112, 14.071], [9.01, 0.01, 13.968], [10.34, 0.951, 15.75], [4.644, 7.03, 16.496], [3.963, 0.628, 13.741], [9.217, 3.205, 16.544], [2.8, 9.494, 17.582], [1.384, 8.007, 18.456], [2.113, 2.055, 11.652], [6.283, 7.711, 19.812], [2.301, 8.471, 13.32], [6.472, 3.663, 16.94]]}, "structure_after_r2SCAN": {"cell_angstrom": [10.5, 10.5, 29.0], "elements": "Si O O Si O O Si O O O O O O O O O O O Si Si O Si O O O O Si Si O O Si O O Si Si O Si O Si Si O O O O Si Si O O O O O O O Si Si O O O Si Si Si O O Si O O O Si O O O Si O O O O Hf O O O O Hf O O O O Hf O O O O O O Hf O Hf O O Hf O O O O Hf Hf Hf Hf Hf O Hf Hf Hf Hf O Hf Hf Hf O Hf O O O O Hf O Hf O O O O O O O O O O Hf O O Hf O Hf O O O Ba Ba O O O O Ba Sc O O Sc O Ba O Ba Ba", "tags": "00100110100011011001000010011011101100100111100001101101110010010111010111121121111211222212122221221222112121112122112211122111221212221122211211111111111111111", "positions_angstrom": [[9.808, 4.388, 5.897], [6.827, 3.411, 7.691], [0.36, 6.564, 12.416], [0.954, 9.727, 6.345], [6.502, 7.398, 5.349], [4.714, 6.567, 9.879], [2.959, 4.477, 9.035], [2.878, 5.903, 8.253], [8.283, 7.787, 9.67], [0.759, 0.532, 5.359], [5.803, 4.938, 5.901], [9.678, 7.114, 7.353], [4.282, 6.426, 12.535], [4.685, 9.968, 11.04], [9.866, 4.404, 7.512], [3.481, 8.61, 9.0], [10.482, 2.441, 12.015], [4.779, 7.23, 7.186], [6.358, 0.833, 6.333], [9.147, 9.084, 10.308], [8.28, 4.0, 5.503], [10.03, 7.358, 5.79], [0.396, 3.266, 5.405], [7.738, 0.859, 7.232], [6.236, 3.818, 10.387], [0.888, 8.255, 5.664], [6.811, 3.658, 6.095], [5.161, 0.167, 12.442], [2.167, 9.97, 11.115], [4.859, 0.7, 7.049], [10.504, 4.379, 8.994], [2.307, 7.055, 10.837], [2.703, -0.136, 15.644], [3.263, 0.778, 7.483], [5.781, 3.221, 8.895], [3.19, 4.643, 10.661], [3.914, 7.117, 8.529], [10.159, 9.804, 7.367], [6.51, 2.227, 10.886], [6.037, 6.415, 6.544], [4.265, 3.652, 8.51], [8.553, 4.252, 12.235], [5.933, 1.68, 9.444], [1.534, 3.722, 8.896], [3.659, 6.179, 11.12], [0.844, 1.93, 6.21], [7.196, 6.24, 7.703], [6.655, 10.052, 5.352], [10.175, 5.834, 5.223], [3.892, 2.336, 15.698], [0.188, 5.807, 9.748], [2.39, 1.992, 6.773], [0.096, 8.368, 10.413], [3.142, 1.172, 14.814], [7.415, 8.677, 5.746], [5.574, 1.719, 12.091], [9.498, 3.461, 9.82], [3.24, 0.721, 9.107], [9.21, 0.554, 7.879], [8.287, 7.394, 8.121], [9.164, 3.046, 11.382], [6.299, 2.237, 5.488], [8.869, 8.301, 5.102], [3.342, 9.844, 10.068], [10.222, 1.77, 7.409], [6.271, 9.702, 13.045], [8.016, 1.884, 11.198], [7.9, 9.468, 13.267], [7.6, 8.695, 7.388], [9.051, 10.468, 9.417], [2.43, 9.941, 7.013], [0.652, 6.894, 10.9], [8.237, 10.055, 17.8], [2.928, 7.616, 15.722], [4.441, 7.61, 17.97], [6.443, 8.569, 23.448], [8.091, 6.974, 15.658], [6.446, 10.13, 19.815], [2.945, 8.572, 23.45], [9.703, 2.13, 19.08], [9.882, 7.397, 19.518], [9.964, 3.681, 17.818], [4.549, 5.036, 17.36], [4.69, 6.166, 21.446], [8.23, 7.518, 17.645], [6.232, 8.109, 16.131], [4.688, 2.168, 23.022], [9.941, 6.13, 23.407], [1.191, 8.891, 21.637], [2.941, 3.317, 23.46], [6.619, 5.718, 15.219], [6.439, 0.876, 23.393], [2.259, 4.942, 15.568], [2.942, 10.006, 21.917], [1.184, 0.921, 21.437], [6.443, 10.007, 21.92], [4.687, 0.916, 21.437], [1.0, 5.104, 17.713], [9.943, 10.01, 21.923], [9.943, 8.574, 23.455], [9.978, 4.878, 19.812], [4.692, 8.889, 21.631], [8.192, 0.92, 21.441], [4.693, 7.422, 23.027], [1.114, 1.005, 19.22], [8.111, 0.886, 19.322], [1.189, 2.168, 23.027], [2.969, 3.613, 17.035], [6.436, 3.317, 23.45], [1.064, 6.186, 19.429], [9.945, 8.813, 18.087], [8.144, 6.134, 19.283], [8.194, 7.423, 23.028], [6.425, 4.906, 19.81], [6.44, 4.757, 21.926], [2.94, 4.758, 21.933], [4.82, 5.983, 19.249], [1.363, 2.512, 17.752], [1.192, 7.425, 23.032], [9.94, 0.878, 23.398], [3.87, 2.61, 18.564], [1.041, -0.311, 17.777], [4.784, -0.305, 17.725], [9.942, 4.76, 21.934], [8.195, 6.169, 21.445], [1.165, 6.586, 16.262], [10.003, -0.304, 19.796], [9.857, 5.939, 15.522], [8.192, 3.643, 21.64], [8.196, 8.891, 21.635], [2.934, 5.325, 19.777], [2.942, 6.13, 23.403], [6.611, 1.953, 18.669], [2.937, 0.875, 23.388], [1.191, 3.644, 21.645], [6.445, 6.127, 23.398], [6.34, 8.806, 18.022], [8.282, 4.824, 17.789], [4.687, 3.64, 21.635], [8.19, 2.171, 23.027], [9.939, 3.32, 23.459], [4.786, 1.045, 19.232], [2.905, 0.048, 19.708], [1.188, 6.171, 21.449], [1.875, 1.843, 14.088], [6.995, 6.192, 12.14], [10.694, 4.172, 13.938], [8.457, 9.304, 11.72], [10.394, 8.348, 16.16], [8.044, 7.958, 13.888], [8.55, 0.137, 14.06], [10.417, 0.652, 15.498], [4.789, 6.683, 16.069], [3.98, 0.439, 13.519], [9.381, 2.91, 16.147], [2.961, 9.174, 17.295], [1.551, 7.626, 18.077], [2.276, 2.009, 11.531], [6.447, 7.354, 19.415], [2.291, 8.494, 13.303], [6.69, 3.286, 16.364]]}, "run_times": ["melt and quench of 2 cells with the learned potential PET-MAD, 64 runs (161 atoms): 2,143 to 4,355 s each on 4 vCPUs (AMD EPYC, Intel Xeon).", "r²SCAN relaxation, 127 runs (161 atoms): 105 to 1,159 s each on 16 vCPUs (AMD EPYC, Intel Xeon).", "HSE06 single point, 4 runs (161 atoms): 403 to 1,160 s each on 16 vCPUs (AMD EPYC, Intel Xeon)."]}